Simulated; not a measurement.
{"formula": "LaZn3As3", "space_group": "P6_3/mmc", "property": "spin–orbit splittings at the band edges", "method": {"name": "r²SCAN with spin–orbit coupling", "program": "dft", "known_error": "In our tests on 11 semiconductors with no atom heavier than tellurium, r²SCAN's split-off energies were typically 5% under the measured ones (in Carrier and Wei, arXiv:cond-mat/0403409), while its gaps are usually too narrow, and its spin splittings have had only one test against measurement (Sakano et al., arXiv:1205.3005)."}, "notes": ["The bands, and so the gap, were made self-consistent with spin–orbit coupling, with no atom moved.", "The crystal has an inversion, which with time reversal keeps every level twofold, so no band's spins are split."], "caution": "The crystal's structure or ground state is in some doubt; see the notes after the results.", "structure": {"cell": {"a": 4.186, "c": 20.756}, "sites": [["La", "2a", 0, 0, 0], ["Zn", "2c", "1/3", "2/3", 0.25], ["Zn", "4f", "1/3", "2/3", 0.6303], ["As", "2d", "1/3", "2/3", 0.75], ["As", "4f", "1/3", "2/3", 0.0891]], "relaxed_in": "r²SCAN", "starting_structure": "a guess, made by putting other elements into another crystal's structure, and relaxing or resizing it with learned potentials"}, "values": {"r²SCAN_gap_without_the_coupling_eV": 0.36, "r²SCAN_gap_with_the_coupling_eV": 0.28, "valence_top_at": "Γ", "conduction_bottom_at": "M", "valence_spin_splitting_meV": 0, "valence_spin_splitting_coefficient_α_eV_Å": 0, "conduction_spin_splitting_meV": 0, "conduction_spin_splitting_coefficient_α_eV_Å": 0}, "ground_state": {"method": "r²SCAN", "program": "dft", "energy_above_hull_meV_per_atom": 11, "magnetic_order": "none"}, "notes_on_the_results": {"notes": ["Without the coupling, neither edge is a threefold level that lies clear of the other bands, so no split-off energy is given.", "The remaining notes are on the crystal's structure and ground state.", "The crystal lies 11 meV per atom above another structure of this formula, one built by analogy with a form of PuZn₃As₃, in space group R-3.", "Another structure of this formula, a measured one (COD 4326722) in space group Pnma, lies 8 meV per atom below the crystal.", "In r²SCAN, a gap as narrow as this crystal's is often half the real one, or less."]}, "run_times": {"this_property": ["r²SCAN+SOC single point with band energies (14 atoms, 98 k-points, with a search for the band edges over many further k-points): 18 s on 16 vCPUs (AMD EPYC)."]}}